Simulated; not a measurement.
{"formula": "V2CoRh6", "space_group": "Fmmm", "property": "electric field gradients and quadrupole couplings", "method": {"name": "r²SCAN", "program": "dft", "known_error": "In our tests on 74 crystals, none a known magnet or with a U, 83 quadrupole couplings lay typically 10% from the measured ones, but small ones can be far off, and in four salts with nearly degenerate d orbitals Fe's Mössbauer splittings were mostly 1.6 to 3 times too large."}, "notes": ["The gradients are for atoms at rest. Vzz is the tensor's principal value of largest size. A coupling is the size of eQVzz/h, for the isotope's tabulated quadrupole moment Q (Stone, IAEA, INDC(NDS)-0833, 2021). A site's number counts its element's sites in the structure's order.", "The gradients are those of the magnetic state, whose order, uneven filling of the orbitals or slight distortion can give a site a gradient or an asymmetry that the structure's symmetry forbids. Where it makes a site's atoms differ, the largest is given. An NQR line leaves out the hyperfine field of that order, which would split it.", "The remaining notes are on the crystal's structure and ground state.", "r²SCAN puts the magnetic metals Cr, Fe and Co too low in energy beside many of their compounds, so one that has been made can seem unstable, most of all where that element is among its competing phases.", "r²SCAN can give a metal moments that are too large, or that the real one lacks, and can choose the wrong order."], "caution": "Some of these results are doubtful; see the notes after them.", "structure": {"cell": {"a": 3.815, "b": 10.883, "c": 11.502}, "sites": [["V", "8i", 0, 0, 0.3464], ["Co", "4a", 0, 0, 0], ["Rh", "8h", 0, 0.3384, 0], ["Rh", "16m", 0, 0.1548, 0.1687]], "relaxed_in": "r²SCAN", "starting_structure": "a calculated one from the Alexandria database"}, "values": {"sites": {"V": {"Vzz_1e21_V_per_m2": 0.29, "asymmetry": 0.87, "Vzz_axis": "along c", "isotope": "51V", "quadrupole_coupling_size_MHz": 0.366, "highest_NQR_line_MHz": 0.072}, "Co": {"Vzz_1e21_V_per_m2": -2.99, "asymmetry": 0.68, "isotope": "59Co", "quadrupole_coupling_size_MHz": 30.4, "highest_NQR_line_MHz": 6.19}, "Rh1": {"Vzz_1e21_V_per_m2": -2.72, "asymmetry": 0.93}, "Rh2": {"Vzz_1e21_V_per_m2": 2.78, "asymmetry": 0.59}}}, "ground_state": {"method": "r²SCAN", "program": "dft", "energy_above_hull_meV_per_atom": 89, "magnetic_order": "ferrimagnetic"}, "notes_on_the_results": {"notes": ["By Löwdin's projections, V's d orbitals hold 3.79 electrons, and dxy + dx²−y² − (dxz + dyz)/2 − dz² is −0.01, with z along the axis of Vzz. These counts move charge from anions to cations, so they compare only between sites with like neighbours, and to about 0.03 electron. A positive imbalance makes Vzz more positive, but uneven p orbitals, which aren't counted, often outweigh it.", "At Co, Rh1 and Rh2, a coarser mesh of k-points may change the gradient by up to a quarter, or by 0.04 × 10²¹ V/m² where it is small.", "Where the asymmetry is near 1, Vzz's sign and axis say little."]}, "run_times": {"this_property": ["r²SCAN single point with electric field gradients, 2 runs (9 atoms, spin-polarised): 86 s (1,536 k-points) and 2.6 min (3,600 k-points) on 16 vCPUs (AMD EPYC).", "r²SCAN single point (9 atoms, 1,296 k-points, spin-polarised): 68 s on 16 vCPUs (AMD EPYC).", "Together these used 83 vCPU-minutes."]}}